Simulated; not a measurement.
{"formula": "CaBeAsH", "space_group": "R-3m", "property": "effective masses", "method": {"name": "r²SCAN without spin–orbit coupling or phonons, as the bare bands' conductivity masses, averaged over each edge's carriers at 300 K", "program": "The DFT code and BoltzTraP2 26.3.1", "known_error": "In our tests against HSE06 with spin–orbit coupling, r²SCAN's mean masses were 8% off for the electrons of 12 semiconductors and 13% off for the holes of nine, which were mostly too light."}, "notes": ["A carrier's mass is the harmonic mean over directions.", "The distance to the next band is the least at one k-point, among the states within 0.1 eV of the edge.", "Spin–orbit coupling splits a degenerate valence top, and can make the holes' density-of-states mass lighter.", "Coordinates of k are in the reciprocal axes of the conventional cell."], "values": {"electron_mass_mₑ": 0.46, "electron_masses_by_direction_mₑ": {"in the ab plane": 0.39, "along c": 0.68}, "electron_density_of_states_mass_mₑ": 1.1, "effective_density_of_conduction_states_at_300_K_per_cm3": 2.9e+19, "conduction_bottom_at": "zone-boundary point k = (0, 0.5, 1)", "distance_to_the_next_conduction_band_eV": 1.23, "hole_mass_mₑ": 0.44, "hole_masses_by_direction_mₑ": {"in the ab plane": 0.35, "along c": 0.86}, "hole_density_of_states_mass_mₑ": 1.1, "effective_density_of_valence_states_at_300_K_per_cm3": 2.7e+19, "valence_top_at": "Γ", "distance_to_the_next_valence_band_eV": 0.0}, "structure": {"cell": {"a": 3.881, "c": 28.887}, "sites": [["Ca", "3a", 0, 0, 0], ["Ca", "3b", 0, 0, 0.5], ["Be", "6c", 0, 0, 0.2446], ["As", "6c", 0, 0, 0.4003], ["H", "6c", 0, 0, 0.1924]], "relaxed_in": "r²SCAN", "starting_structure": "a calculated one from the Alexandria database"}, "ground_state": {"method": "r²SCAN", "program": "dft", "energy_above_hull_meV_per_atom": 46, "magnetic_order": "none"}, "notes_on_the_results": {"notes": ["Two bands meet at the valence top, to within 5 meV.", "The remaining notes are on the crystal's structure and ground state.", "The crystal lies 46 meV per atom above another structure of this formula, one from our own calculations in space group P3m1.", "At its size, the gap in r²SCAN is typically 20 to 40% too narrow, by our tests, and can be under half the real one."]}, "run_times": {"this_property": ["r²SCAN single point with band energies, 4 runs (8 atoms, 100 k-points): from 5 s (bands at 1 k-point) to 26 s (bands at 199 k-points) on 4 vCPUs (Intel Xeon), summing to 65 s.", "r²SCAN single point with band energies, 3 runs (8 atoms, 100 k-points): from 9 s to 32 s (both of those: bands at 320 k-points) on 16 vCPUs (Intel Xeon), summing to 52 s.", "BoltzTraP2, band interpolation and Boltzmann transport (8 atoms, 5 bands, 685 irreducible k-points): 39 s on 4 vCPUs (AMD EPYC).", "Together these used 21 vCPU-minutes."]}}